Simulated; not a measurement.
{"formula": "Gd3Pt4", "space_group": "R-3", "property": "orbital make-up of the electronic states", "method": {"name": "r²SCAN, with Löwdin's projections of the states", "program": "our DFT code", "known_error": "In our tests on 61 crystals, our DFT code and VASP agreed within 0.05 eV on a centre and 1 point on a share nine times in ten, but another choice of orbitals often changes a share by 10 to 60% of itself, and typically moves a centre by 0.1 eV, or by 0.3 for an early metal's d and 0.7 for a metal's p."}, "notes": ["Our DFT code projects the states on free atoms' orbitals, made orthogonal by Löwdin's method, and our own script averages over energy, so counts and shares are approximate.", "A shell's centre is the mean energy of the middle 80% of its filled states, over all its element's atoms, and its marks are the means around their 10% and 90% points. Its count includes its share of the bonds, so a formally empty shell has one too.", "r²SCAN puts Gd's filled 4f states about 3 eV too high, and its empty ones too low.", "Energies are from the Fermi level, and states are counted down to −12 eV, or −17 for Gd 5d. A shell may have gaps between its marks, so its centre is a mean and needn't be a level. Weight in a distant band can pull a mark far out, and the centre too.", "Densities of states are of both spins, and are converged to about 5%, except beside narrow peaks and in dips. Those at the Fermi level are averaged over about 0.1 eV, so beside a steep edge they take in its tail.", "The rest of the states lies in shells that aren't named, such as most elements' outer s, or in no orbital, as between the atoms. Most metals' empty p shells aren't projected on, so their neighbours' counts and shares take in part of that weight.", "The d shell of Gd is wide enough to take in part of the neighbours' states, so its weight in the filled states and at the Fermi level can be too high.", "These states are calculated without spin–orbit coupling, which would split Gd 4f and Pt 5d.", "The remaining notes are on the crystal's structure and ground state.", "r²SCAN can choose the wrong magnetic order in a metal."], "caution": "The crystal's structure or ground state is in some doubt; see the notes after the results.", "values": {"filled_shells": {"Gd 5d": {"electrons_per_atom": 2.0, "centre_eV": -3.19, "lower_mark_eV": -5.1, "upper_mark_eV": -0.7}, "Gd 4f": {"electrons_per_atom": 7.1, "centre_eV": -5.17, "lower_mark_eV": -5.3, "upper_mark_eV": -4.9}, "Pt 5d": {"electrons_per_atom": 9.0, "centre_eV": -3.23, "lower_mark_eV": -4.6, "upper_mark_eV": -1.8}}, "states_at_the_fermi_level_per_eV_per_atom": 0.36, "mean_states_per_eV_per_atom_in_ranges_from_the_fermi_level": {"−1.5 to 0 eV": 0.38, "−0.3 to 0 eV": 0.31, "0 to 0.3 eV": 0.48, "0 to 1.5 eV": 0.63}, "shares_at_the_fermi_level_percent": {"Gd 5d": 52, "Pt 5d": 17, "Gd 4f": 2, "the rest": 29}, "states_at_the_fermi_level_per_eV_per_atom_of_its_element": {"Gd 5d": 0.43, "Gd 4f": 0.017, "Pt 5d": 0.1}}, "structure": {"cell": {"a": 13.338, "c": 5.723}, "sites": [["Gd", "18f", 0.0424, 0.2094, 0.239], ["Pt", "3a", 0, 0, 0], ["Pt", "3b", 0, 0, 0.5], ["Pt", "18f", 0.0548, 0.2747, 0.7212]], "relaxed_in": "r²SCAN", "starting_structure": "a calculated one from the Open Quantum Materials Database"}, "ground_state": {"method": "r²SCAN", "program": "our DFT code", "energy_above_hull_meV_per_atom": 6, "magnetic_order": "ferromagnetic", "kind_of_order_is_decided_in_this_method": false}, "notes_on_the_results": {"notes": ["Within 1.5 eV of the Fermi level the density of states, per eV and atom and averaged over about 0.1 eV, is highest (1.03) at the upper end of that range. Within 1.5 eV of the Fermi level it is lowest (0.25) at −0.85 eV.", "The remaining notes are on the crystal's structure and ground state.", "The magnetic order is undecided, since the lowest states are too close to rank with confidence."]}, "run_times": {"this_property": ["Our DFT code, r²SCAN single point with density of states (14 atoms, 7×7×7 k-mesh, 13×13×13 k-mesh for the density of states, spin-polarised): 5.9 min on 16 vCPUs (AMD EPYC)."]}}